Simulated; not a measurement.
{"formula": "Ca3Ir2In3", "space_group": "Pnma", "property": "electric field gradients and quadrupole couplings", "method": {"name": "r²SCAN", "program": "dft", "known_error": "These runs use's own PAW data, which differ from the ground state's."}, "notes": ["The gradients are for atoms at rest. Vzz is the tensor's principal value of largest size. A coupling is the size of eQVzz/h, for the isotope's tabulated quadrupole moment Q (Stone, IAEA, INDC(NDS)-0833, 2021). A site's number counts its element's sites in the structure's order.", "Spin–orbit coupling is left out, which can move the gradients at and beside Ir and In. In our tests it moved some heavy elements' by next to nothing, and Bi's in Bi₂Se₃ by over half."], "caution": "Some of these results are doubtful; see the notes after them.", "values": {"sites": {"Ca1": {"Vzz_1e21_V_per_m2": 3.0, "asymmetry": 0.22, "isotope": "43Ca", "quadrupole_coupling_size_MHz": 2.96, "highest_NQR_line_MHz": 0.632}, "Ca2": {"Vzz_1e21_V_per_m2": -2.77, "asymmetry": 0.91, "isotope": "43Ca", "quadrupole_coupling_size_MHz": 2.73, "highest_NQR_line_MHz": 0.533}, "Ir": {"Vzz_1e21_V_per_m2": 11.8, "asymmetry": 0.98, "isotope": "191Ir", "quadrupole_coupling_size_MHz": 234, "highest_NQR_line_MHz": 134}, "In1": {"Vzz_1e21_V_per_m2": -16.5, "asymmetry": 0.96, "isotope": "115In", "quadrupole_coupling_size_MHz": 308, "highest_NQR_line_MHz": 47.3}, "In2": {"Vzz_1e21_V_per_m2": 20.6, "asymmetry": 0.39, "isotope": "115In", "quadrupole_coupling_size_MHz": 384, "highest_NQR_line_MHz": 63.3}}}, "structure": {"cell": {"a": 8.203, "b": 16.149, "c": 5.951}, "sites": [["Ca", "4c", 0.1799, 0.25, 0.1329], ["Ca", "8d", 0.0387, 0.1103, 0.5947], ["Ir", "8d", 0.1237, 0.6084, 0.886], ["In", "4c", 0.3365, 0.25, 0.6121], ["In", "8d", 0.1706, 0.0372, 0.1015]], "relaxed_in": "r²SCAN", "starting_structure": "a calculated one from the Alexandria database"}, "ground_state": {"method": "r²SCAN", "program": "dft", "energy_above_hull_meV_per_atom": 35, "magnetic_order": "none"}, "notes_on_the_results": {"notes": ["By Löwdin's projections in the DFT code, Ir's d orbitals hold 8.29 electrons, and dxy + dx²−y² − (dxz + dyz)/2 − dz² is −0.08, with z along the axis of Vzz. These counts move charge from anions to cations, so they compare only between sites with like neighbours, and to about 0.03 electron. A positive imbalance makes Vzz more positive, but uneven p orbitals, which aren't counted, often outweigh it.", "The gradient at Ir is less sure than the known error says.", "At Ca1, Ca2, In1 and In2, a coarser mesh of k-points may change the gradient by up to a quarter, or by 0.04 × 10²¹ V/m² where it is small.", "Where the asymmetry is near 1, Vzz's sign and axis say little."]}, "run_times": {"this_property": ["r²SCAN single point with electric field gradients (32 atoms, 140 k-points): 1.8 min on 4 vCPUs (Intel Xeon).", "r²SCAN single point with electric field gradients on a coarser k-mesh as a check (32 atoms, 64 k-points): 89 s on 4 vCPUs (Intel Xeon).", "r²SCAN single point (32 atoms, 126 k-points): 85 s on 16 vCPUs (Intel Xeon).", "Together these used 36 vCPU-minutes."]}}